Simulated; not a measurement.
{"formula": "Cs3Bi", "space_group": "Fm-3m", "property": "relaxed structure and formation energy", "method": {"name": "r²SCAN+rVV10", "program": "dft", "known_error": "On compounds with a large volume per atom in our tests, it missed measured formation enthalpies by 0.06 eV per atom and volumes by 1.7% on average. Its competing phases and elements may have used one too. Put on one zero, their energies agreed within 0.13 meV per atom in nine of ten, but about one magnetic run in fifty ended in another state."}, "notes": ["A learned potential took the relaxation's first steps, and DFT finished it. No distortion of lower symmetry was looked for, except any that an order of spins or orbitals brings, so the crystal may be unstable against one.", "The values with spin–orbit coupling rest on a further run, with no atom moved. All the others leave it out.", "The hull is built from a list of measured and predicted phases of these elements, in the same method. Most of those were relaxed by a learned potential and then loosely by DFT, which in a few left the potential's cell as it was.", "Without spin–orbit coupling, which lowers free atoms of Tl, Pb, Bi and Po, the cohesive energy is too high.", "A label such as Cs1 counts that element's sites, in the structure's order.", "The formation energy is relative to bcc Cs and rhombohedral Bi.", "Without spin–orbit coupling, the gap in r²SCAN+rVV10 of a compound of Pb, Bi or Po can be far wider than the real one, as it is in PbTe and Bi₂Te₃.", "With spin–orbit coupling a gap in r²SCAN+rVV10 is usually too narrow, so it needn't be nearer the real one than the gap without."], "structure": {"cell": {"a": 9.218}, "sites": [["Cs", "4a", 0, 0, 0], ["Cs", "8c", 0.25, 0.25, 0.25], ["Bi", "4b", 0.5, 0.5, 0.5]], "relaxed_in": "r²SCAN+rVV10", "before_relaxation": {"source": "a calculated one from the Materials Project", "space_group": "Fm-3m", "cell": {"a": 9.393}, "sites": [["Cs", "4a", 0, 0, 0], ["Cs", "8c", 0.25, 0.25, 0.25], ["Bi", "4b", 0.5, 0.5, 0.5]]}}, "values": {"formation_energy_eV_per_atom": -0.538, "energy_above_hull_meV_per_atom": 0, "cohesive_energy_eV_per_atom": 1.76, "band_gap_eV": 0.92, "gap_is_direct": false, "least_direct_gap_eV": 1.35, "density_g_per_cm3": 5.15, "volume_Å3_per_atom": 48.95, "magnetic_order": "none", "formation_energy_with_spin_orbit_eV_per_atom": -0.529, "band_gap_with_spin_orbit_eV": 0.55, "least_direct_gap_with_spin_orbit_eV": 0.98, "dimensions_of_bonding": 3, "is_polar": false, "nearest_neighbours_Å": {"Cs–Bi": 3.99, "Cs–Cs": 3.99}, "neighbours": {"Cs1": "8 Cs at 3.99 Å and 6 Bi at 4.61 Å", "Cs2": "4 Bi at 3.99 Å and 10 Cs (4 at 3.99 and 6 at 4.61 Å)", "Bi": "14 Cs (8 at 3.99 and 6 at 4.61 Å)"}, "lowest_mixture_of_other_formulas": [{"formula": "Cs5Bi2", "space_group": "Ibam", "share_of_atoms": 0.875, "formation_energy_eV_per_atom": -0.491, "structure_is_from": "Alexandria"}, {"formula": "Cs", "share_of_atoms": 0.125}], "energy_above_that_mixture_meV_per_atom": -108}, "measured": ["Measured: band gap 0.55 eV (β).", "Measured: density 4.92 g/cm³ (β)."], "notes_on_the_results": {"notes": ["Learned potentials relaxed some other structures of this formula and put them higher, and DFT didn't calculate them, so one may still be lower. The nearest are in space groups P6_3cm and P6_3/mmc, and are estimated to lie about 55 and 60 meV per atom higher.", "The relaxed crystal is itself among the listed phases, one from the Materials Project, and the Materials Project or the COD lists a sample in its space group.", "No moments survive from a start with parallel spins.", "The band gap is indirect, from X to Γ. The least direct gap lies at Γ."]}, "run_times": {"relaxation_and_ground_state": ["r²SCAN+rVV10 single point, 2 runs (4 atoms, 4×4×4 k-mesh): 5 s and 7 s (spin-polarised) on 4 vCPUs (Intel Xeon).", "r²SCAN+rVV10 relaxation, 2 runs (4 atoms): 5 s (6×6×6 k-mesh, 2 steps) and 6 s (5×5×5 k-mesh, 5 steps) on 4 vCPUs (AMD EPYC 9R45).", "r²SCAN+rVV10 single point with band energies, 2 runs (4 atoms, 5×5×5 k-mesh): 5 s (bands at 29 k-points) and 7 s (bands at 5 k-points) on 4 vCPUs.", "r²SCAN+rVV10+SOC single point with band energies, 2 runs (4 atoms, 4×4×4 k-mesh): 6 s (bands at 8 k-points) and 17 s (with a search for the band edges over many further k-points) on 4 vCPUs (Intel Xeon).", "Together these used 3.9 vCPU-minutes."]}}